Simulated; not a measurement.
{"formula": "KBa2Bi2O7", "space_group": "I4mm", "property": "electric field gradients and quadrupole couplings", "method": {"name": "r²SCAN", "program": "dft", "known_error": "In our tests on 74 crystals, 83 quadrupole couplings of various elements lay typically 10% from the measured ones, and within 25% four times in five, though small ones can be far off."}, "notes": ["The gradients are for atoms at rest. Vzz is the tensor's principal value of largest size. A coupling is the size of eQVzz/h, for the isotope's tabulated quadrupole moment Q (Stone, IAEA, INDC(NDS)-0833, 2021, and for Bi arXiv:2503.19488). A site's number counts its element's sites in the structure's order. The gradients are calculated with harder PAW data than usual, which can change the gradients at elements other than Bi by about a tenth.", "Spin–orbit coupling is left out, which can move the gradients at and beside Bi. In our tests it moved some heavy elements' by next to nothing, and Bi's in Bi₂Se₃ by over half."], "caution": "The crystal's structure or ground state is in some doubt; see the notes after the results.", "structure": {"cell": {"a": 4.296, "c": 21.992}, "sites": [["K", "2a", 0, 0, 0], ["Ba", "2a", 0, 0, 0.1821], ["Ba", "2a", 0, 0, 0.3767], ["Bi", "2a", 0, 0, 0.5836], ["Bi", "2a", 0, 0, 0.7843], ["O", "2a", 0, 0, 0.49], ["O", "2a", 0, 0, 0.6875], ["O", "2a", 0, 0, 0.879], ["O", "4b", 0, 0.5, 0.0957], ["O", "4b", 0, 0.5, 0.2834]], "relaxed_in": "r²SCAN", "starting_structure": "a calculated one from the Materials Project"}, "values": {"sites": {"K": {"Vzz_1e21_V_per_m2": -0.69, "asymmetry": 0.0, "isotope": "39K", "quadrupole_coupling_size_MHz": 1.01, "highest_NQR_line_MHz": 0.504}, "Ba1": {"Vzz_1e21_V_per_m2": 0.8, "asymmetry": 0.0, "isotope": "137Ba", "quadrupole_coupling_size_MHz": 4.55, "highest_NQR_line_MHz": 2.28}, "Ba2": {"Vzz_1e21_V_per_m2": -9.28, "asymmetry": 0.0, "isotope": "137Ba", "quadrupole_coupling_size_MHz": 52.9, "highest_NQR_line_MHz": 26.5}, "Bi1": {"Vzz_1e21_V_per_m2": -20.3, "asymmetry": 0.0, "Vzz_axis": "along c (towards a neighbouring O)", "isotope": "209Bi", "quadrupole_coupling_size_MHz": 207, "highest_NQR_line_MHz": 34.5}, "Bi2": {"Vzz_1e21_V_per_m2": -29.2, "asymmetry": 0.0, "Vzz_axis": "along c (towards a neighbouring O)", "isotope": "209Bi", "quadrupole_coupling_size_MHz": 298, "highest_NQR_line_MHz": 49.6}, "O1": {"Vzz_1e21_V_per_m2": 10.6, "asymmetry": 0.0, "isotope": "17O", "quadrupole_coupling_size_MHz": 6.58, "highest_NQR_line_MHz": 1.97}, "O2": {"Vzz_1e21_V_per_m2": 16.2, "asymmetry": 0.0, "isotope": "17O", "quadrupole_coupling_size_MHz": 10.1, "highest_NQR_line_MHz": 3.02}, "O3": {"Vzz_1e21_V_per_m2": 10.3, "asymmetry": 0.0, "isotope": "17O", "quadrupole_coupling_size_MHz": 6.37, "highest_NQR_line_MHz": 1.91}, "O4": {"Vzz_1e21_V_per_m2": 13.7, "asymmetry": 0.02, "isotope": "17O", "quadrupole_coupling_size_MHz": 8.47, "highest_NQR_line_MHz": 2.54}, "O5": {"Vzz_1e21_V_per_m2": 12.4, "asymmetry": 0.07, "isotope": "17O", "quadrupole_coupling_size_MHz": 7.7, "highest_NQR_line_MHz": 2.31}}}, "ground_state": {"method": "r²SCAN", "program": "dft", "energy_above_hull_meV_per_atom": 1, "magnetic_order": "none"}, "notes_on_the_results": {"notes": ["By Löwdin's projections, Bi1's p orbital along the axis of Vzz holds 0.58 electrons, and the two across it 0.57 each on average; Bi2's p orbital along the axis of Vzz holds 0.58 electrons, and the two across it 0.56 each on average. These counts move charge from anions to cations, so they compare only between sites with like neighbours, and to about 0.03 electron. In our tests an imbalance of under 0.2 electron followed the gradient poorly.", "At K, Ba1, Ba2, O1, O2, O3, O4 and O5, a coarser mesh of k-points may change the gradient by up to a quarter, or by 0.04 × 10²¹ V/m² where it is small.", "The remaining notes are on the crystal's structure and ground state.", "By the formula's charges, its Bi has a partly filled s shell, so in the real crystal those ions may split into two valences and open a gap. In our tests BaBiO₃, SrBiO₃ and BiO₂ were metals with one Bi site, but had gaps in lower forms with two."]}, "run_times": {"this_property": ["r²SCAN single point with electric field gradients (12 atoms, 1,125 k-points, 800 eV cutoff): 77 s on 16 vCPUs (Intel Xeon).", "r²SCAN single point with electric field gradients (12 atoms, 512 k-points, 800 eV cutoff): 97 s on 4 vCPUs (Intel Xeon).", "r²SCAN single point (12 atoms, 512 k-points): 55 s on 4 vCPUs (Intel Xeon).", "Together these used 31 vCPU-minutes."]}}